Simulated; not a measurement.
{"formula": "RbLi2P", "space_group": "Pmmn", "property": "effective masses", "method": {"name": "r²SCAN without spin–orbit coupling or phonons, as the bare bands' conductivity masses, averaged over each edge's carriers at 300 K", "program": "The DFT code and BoltzTraP2 26.3.1", "known_error": "In our tests against HSE06 with spin–orbit coupling, r²SCAN's mean masses were 8% off for the electrons of 12 semiconductors and 13% off for the holes of nine, which were mostly too light."}, "notes": ["A carrier's mass is the harmonic mean over directions.", "The distance to the next band is the least at one k-point, among the states within 0.1 eV of the edge.", "The remaining notes are on the crystal's structure and ground state.", "The gap in r²SCAN is typically 20 to 30% too narrow, by our tests."], "structure": {"origin_choice": 2, "cell": {"a": 4.341, "b": 6.784, "c": 6.348}, "sites": [["Rb", "2a", 0.25, 0.25, 0.0949], ["Li", "4e", 0.25, 0.0624, 0.5836], ["P", "2b", 0.25, 0.75, 0.3665]], "relaxed_in": "r²SCAN", "starting_structure": "a calculated one, made by putting other elements into a structure from the Materials Project or the Crystallography Open Database and relaxing it with the learned potential PET-OMat"}, "values": {"electron_mass_mₑ": 0.33, "electron_masses_by_direction_mₑ": {"along b": 0.27, "along c": 0.28, "along a": 0.5}, "electron_density_of_states_mass_mₑ": 0.33, "effective_density_of_conduction_states_at_300_K_per_cm3": 4.7e+18, "conduction_bottom_at": "Γ", "distance_to_the_next_conduction_band_eV": 0.93, "hole_mass_mₑ": 0.68, "hole_masses_by_direction_mₑ": {"along a": 0.3, "along b": 0.95, "along c": 32}, "hole_density_of_states_mass_mₑ": 1.5, "effective_density_of_valence_states_at_300_K_per_cm3": 4.8e+19, "valence_top_at": "Γ", "distance_to_the_next_valence_band_eV": 0.26}, "ground_state": {"method": "r²SCAN", "program": "dft", "energy_above_hull_meV_per_atom": 0, "magnetic_order": "none"}, "run_times": {"this_property": ["r²SCAN single point with band energies (8 atoms, 48 k-points, bands at 60 k-points): 5 s on 4 vCPUs (AMD EPYC).", "r²SCAN single point with band energies, 5 runs (8 atoms, 48 k-points): from 5 s (bands at 182 k-points) to 10 s (bands at 320 k-points) on 16 vCPUs (AMD EPYC), summing to 33 s.", "BoltzTraP2, band interpolation and Boltzmann transport (8 atoms, 3 bands, 713 irreducible k-points): 26 s on 4 vCPUs (AMD EPYC).", "Together these used 11 vCPU-minutes."]}}